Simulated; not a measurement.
{"property": "core-level binding energies and their shifts (XPS)", "surface": "α-cristobalite SiO₂(101) with 4.9 single silanols per nm²", "species": "What this step leaves on the surface.", "step": "First ligand exchange, on α-cristobalite SiO₂(101) with 4.9 single silanols per nm²: HfCp(NMe₂)₃ binds at O–H and loses Cp as CpH", "equation": "O–H* + HfCp(NMe₂)₃ → O–Hf(NMe₂)₃* + CpH", "notation": "A star marks what is bound to the surface. Cp is cyclopentadienyl and NMe₂ is dimethylamido.", "molecules": ["HfCp(NMe₂)₃, (cyclopentadienyl)tris(dimethylamido)hafnium", "CpH, cyclopentadiene"], "structure_from": "r²SCAN+rVV10 in our DFT code relaxed it, after a search with a learned potential. In that functional the step's energy is -0.98 eV, where a negative one is downhill. That doesn't show that the step occurs, and the product may have lower forms.", "series": ["Core levels after a step on several surfaces: HfCp(NMe₂)₃ binds at X–H and loses Cp as CpH, changing the surface", "Core levels after a step on α-cristobalite SiO₂(101) with 4.9 single silanols per nm²: M(C₅H₅)(NMe₂)₃ binds at O–H and loses Cp as CpH, changing the central atom M", "Core levels after a step on α-cristobalite SiO₂(101) with 4.9 single silanols per nm²: HfCp(NMe₂)₃ binds at O–H and loses L as HL, changing which ligand L reacts"], "slab": "The slab was cut from the bulk crystal, with two sheets of tetrahedra. Its lowest layers are held at the bulk's places, and their cut bonds are capped with H. Its top was annealed with the learned potential PET-MAD-S 1.6, and r²SCAN+rVV10 then chose among several forms. Here its cell has 64 O, 32 Si, 33 H, Hf, 6 C and 3 N in all, on 1.63 nm², which makes 0.61 of the added species per nm².", "definition": "A binding energy is the energy that takes one electron out of that atom's core shell, with the other electrons relaxed and the nuclei held, as in the main line of an X-ray photoelectron spectrum (XPS). It counts from the clean face's vacuum level, with the substrate's own lines held where they are on the clean face, as spectra are aligned in practice. A measured spectrum counts from the sample's Fermi level, and so lies several eV lower, so it's the distances between the lines here, the substrate's included, that compare with one. A shift is this line less the other, so that a positive one is a higher binding energy. Its initial-state part is the change in the depth of the shell's Kohn–Sham level without a hole, and its final-state part is the rest, which is negative where the hole is better screened. Satellites, multiplets and vibrations are left out.", "method": "Plane-wave PAW DFT in VASP 6.6.1, in r²SCAN, HSE06 and PBEsol, all on that one structure, with a cutoff of 450 eV, real-space projectors, Gaussian smearing of 0.05 eV, the Γ point, and the Coulomb kernel cut off across the vacuum. The PAW files are O, Si_GW, H, Hf_sv_GW, C and N_GW. Each energy is the difference of two self-consistent total energies, with and without the hole (ΔSCF). The hole is spherical and has no spin, and the rest of the core is frozen. The runs have no spin. The electron leaves the slab. Our own classical correction turns the thin slab, with a hole in every cell, into a thick solid with one hole. It treats the hole as a charge in a layered dielectric (after Komsa and Pasquarello, Phys. Rev. Lett. 110, 095505, 2013), whose permittivity is the slab's own answer to a field in r²SCAN. With a hole the bands' fillings are held, with few or no empty bands, so VASP's warnings of too few bands and of their order are expected. The energy is minimised until a step gains under 3 meV, or for at most 16 steps (twice, if those still gain over 30), in PBEsol from the ground state's orbitals, and then in each other functional from the last one's. That aims at the state which grows out of the ground state, though where the hole pulls an empty level down, electrons can drift into it. Charges are Bader's, from critic2, and count the hole's own. They're only a rough guide to a shift, since a hole makes its atom's basin swell, and the border between two atoms of one element moves easily. So a species' gain of Bader electrons overstates what the hole draws from the slab, most of all where its atom is bonded to the surface. A bond here is a distance within about 0.4 Å of the sum of two covalent radii.", "scale": "The calculation gives only differences, so each functional is made to match one measured line of each element, which no shift depends on: Hf 4f7/2 at 14.2 eV from the Fermi level in hafnium (as given by the X-Ray Data Booklet), with HSE06 made to match r²SCAN on HfCl4 gas instead; N 1s at 405.52 eV in NH3 gas (as given by Jana and Herbert, 2023); C 1s at 290.84 eV in CH4 gas (as given by Wang and Chong, 2025); O 1s at 539.9 eV in H2O gas (as given by Ozaki et al., 2016); Si 2p3/2 at 107.1 eV in SiH4 gas (our estimate from the 107.3 eV that Ozaki et al., 2016 give for Si 2p, which we take for the doublet's centre). ", "known_errors": "Our lab check was on OH, water and small molecules on oxides, half of them on TiO₂. r²SCAN missed 14 measured shifts between two lines of one element in one sample by 0.30 eV on average, or 11% of their mean size (HSE06 by 0.31 eV and PBEsol by 0.29 eV), and by 1.1 at most, and had the right sign in 14 of the 14 of 0.2 eV or more. It missed 4 distances between lines of unlike elements by 0.34 eV on average, or 0.16% (HSE06 by 0.26 eV and PBEsol by 0.53 eV), and by 0.5 at most. That met our own marks. It had no case like this one, with such a species on this sort of substrate, so these values' errors may be larger. A transition metal's own line in a compound is less sure: r²SCAN missed 6 measured shifts of Ti, Cr, Fe and Co between gases by 0.45 eV on average, or 18% (HSE06 by 0.30 eV). The scale of Hf is set in a metallic crystal, and carries over to other materials less well. On such scales r²SCAN's binding energies of gases were off from measurements by -0.1 to +0.1 eV for Sn, -1.2 to -0.3 eV for Ti, -1.1 to -0.3 eV for Cr, +0.3 to +0.4 eV for Fe and +0.2 to +0.9 eV for Co (at most 0.3%), and no other element was tested. A distance between such a line and another element's has that error too, and shifts between like compounds should be surer. On the molecules by which we chose the PAW files, r²SCAN's shifts differed on average from those of all-electron PySCF, whose whole core relaxes, by 0.04 eV for Hf (2%; 3 molecules; 0.25 eV in the final-state part alone), 0.04 eV for N (1%; 8 molecules; 0.02 eV in the final-state part alone), 0.05 eV for C (1%; 10 molecules; 0.03 eV in the final-state part alone), 0.03 eV for O (2%; 8 molecules; 0.05 eV in the final-state part alone) and 0.18 eV for Si (7%; 6 molecules; 0.11 eV in the final-state part alone). In tests on a few insulators and semiconductors, a line moved by 0.03 eV on average and 0.16 at most with the holes twice as far apart, at the same coverage (21 holes, in PBEsol); by 0.03 eV on average and 0.10 at most with a thicker slab (9 holes, in PBEsol); by 0.01 eV on average and 0.08 at most with a finer k-mesh (15 holes, in PBEsol); by 0.03 eV on average and 0.13 at most with a cutoff of 600 eV and exact projectors (9 holes, in r²SCAN). Between our thin slabs of one compound, the distance of the substrate's own lines from each other varies by up to about 0.4 eV (0.7 in SrTiO₃). No shift of a surface species from a free molecule was checked against measurements, and such a one also has the error of the face's vacuum level. The lines are for this coverage, and include the field of the species in the other cells. In three PBEsol tests outside metals, a quarter of the coverage moved a line by 0.14 to 0.37 eV, or 14 to 27% of the species' change to the vacuum level. A line also depends on its structure: bonds 0.02 Å shorter moved one molecule's Hf 4f by 0.22 eV.", "doubts_on_the_structure": ["Each line's atom is described by its bonds in the structure that was used."], "substrate": {"about": "Its own lines are of a hole on one atom near the clean slab's middle, which is only 4 Å under its outermost atoms, moved by their initial-state shifts to the mean of that element's atoms there.", "binding_energy_eV": {"Si 2p3/2": {"r²SCAN": 108.64, "HSE06": 108.69, "PBEsol": 108.4}, "O 1s": {"r²SCAN": 537.97, "HSE06": 537.95, "PBEsol": 537.94}}, "electronic_permittivity_in_the_slab's_middle_in_r²SCAN": 2.2, "change_of_the_vacuum_level_from_the_clean_face's_in_r²SCAN_eV": -0.42}, "lines": [{"line": "Hf 4f7/2", "atom": "Hf1", "which_is": "Hf in C6H18HfN3, bonded to 3 N, and to 2 O of the surface", "atoms_like_it_with_itself": 1, "bond_lengths_ang": {"N": [2.02, 2.03, 2.12], "surface O": [1.98, 2.54]}, "height_over_the_clean_face's_outermost_heavy_atom_ang": 1.3, "binding_energy_eV": {"r²SCAN": 21.03, "HSE06": 21.04, "PBEsol": 20.72}, "shifts": [{"from": "free HfCp(NMe2)3's Hf bonded to 3 N and 5 C", "eV": {"r²SCAN": 0.58, "HSE06": 0.65, "PBEsol": 0.55}, "initial-state_part_in_r²SCAN_eV": 0.87, "final-state_part_in_r²SCAN_eV": -0.29}], "in_r²SCAN": {"bader_charge_without_and_with_the_hole_e": [2.43, 2.47], "species'_gain_of_bader_electrons_with_the_hole": 0.21, "correction_for_the_hole's_images_already_included_eV": 2.25}}, {"line": "N 1s", "atom": "N2", "which_is": "N in C6H18HfN3, bonded to 2 C and Hf", "atoms_like_it_with_itself": 3, "bond_lengths_ang": {"C": [1.45, 1.45], "Hf": [2.03]}, "height_over_the_clean_face's_outermost_heavy_atom_ang": 2.3, "binding_energy_eV": {"r²SCAN": 403.12, "HSE06": 403.16, "PBEsol": 403.3}, "shifts": [{"from": "free HfCp(NMe2)3's N bonded to 2 C and Hf (the mean of 3 such atoms, at 402.88 eV in r²SCAN, which lie from 402.71 to 402.98)", "eV": {"r²SCAN": 0.25, "HSE06": 0.29, "PBEsol": 0.22}, "initial-state_part_in_r²SCAN_eV": 0.64, "final-state_part_in_r²SCAN_eV": -0.39}], "in_r²SCAN": {"bader_charge_without_and_with_the_hole_e": [-1.31, -1.2], "species'_gain_of_bader_electrons_with_the_hole": 0.11, "range_of_the_like_atoms'_initial-state_shifts_from_this_one_eV": [-0.12, 0.24], "correction_for_the_hole's_images_already_included_eV": 2.29}}, {"line": "C 1s", "atom": "C3", "which_is": "C in C6H18HfN3, bonded to 3 H and N", "atoms_like_it_with_itself": 6, "bond_lengths_ang": {"H": [1.09, 1.1, 1.1], "N": [1.47]}, "height_over_the_clean_face's_outermost_heavy_atom_ang": 2.9, "binding_energy_eV": {"r²SCAN": 290.79, "HSE06": 290.81, "PBEsol": 290.75}, "shifts": [{"from": "free HfCp(NMe2)3's C bonded to 3 H and N", "eV": {"r²SCAN": 0.04, "HSE06": 0.05, "PBEsol": 0.02}, "initial-state_part_in_r²SCAN_eV": 0.48, "final-state_part_in_r²SCAN_eV": -0.44}], "in_r²SCAN": {"bader_charge_without_and_with_the_hole_e": [0.37, -0.78], "species'_gain_of_bader_electrons_with_the_hole": 0.1, "range_of_the_like_atoms'_initial-state_shifts_from_this_one_eV": [-0.08, 0.25], "correction_for_the_hole's_images_already_included_eV": 2.32}}, {"line": "O 1s", "atom": "O4", "which_is": "surface O bonded to H and Si, and to Hf of the species", "atoms_like_it_with_itself": 1, "bond_lengths_ang": {"H": [0.97], "Si": [1.65], "species Hf": [2.54]}, "height_over_the_clean_face's_outermost_heavy_atom_ang": 0.0, "binding_energy_eV": {"r²SCAN": 538.97, "HSE06": 538.97, "PBEsol": 538.85}, "shifts": [{"from": "the substrate's own line", "eV": {"r²SCAN": 0.99, "HSE06": 1.01, "PBEsol": 0.91}, "initial-state_part_in_r²SCAN_eV": 0.86, "final-state_part_in_r²SCAN_eV": 0.13}], "in_r²SCAN": {"bader_charge_without_and_with_the_hole_e": [-1.49, null], "correction_for_the_hole's_images_already_included_eV": 2.12}}, {"line": "O 1s", "atom": "O5", "which_is": "surface O bonded to Si, and to Hf of the species", "atoms_like_it_with_itself": 1, "bond_lengths_ang": {"Si": [1.59], "species Hf": [1.98]}, "height_over_the_clean_face's_outermost_heavy_atom_ang": -0.4, "binding_energy_eV": {"r²SCAN": 536.38, "HSE06": 536.36, "PBEsol": 536.41}, "shifts": [{"from": "the substrate's own line", "eV": {"r²SCAN": -1.59, "HSE06": -1.59, "PBEsol": -1.53}, "initial-state_part_in_r²SCAN_eV": -0.93, "final-state_part_in_r²SCAN_eV": -0.66}], "in_r²SCAN": {"bader_charge_without_and_with_the_hole_e": [-1.49, -0.84], "correction_for_the_hole's_images_already_included_eV": 2.11}}], "agreement_of_the_functionals": {"shifts_whose_sign_they_agree_on": 4, "shifts_whose_sign_they_disagree_on": 0, "other_shifts_within_0.1_eV_of_zero_in_one_or_more": 1, "their_mean_span": "0.07 eV, or 11% of the shifts' mean size"}, "clean_face's_top_atoms'_binding_energies_in_r²SCAN_eV": ["O bonded to H and Si, 0.3 Å deep: 538.52", "O bonded to 2 Si, 1.3 Å deep: 538.13", "O bonded to 2 Si, 1.9 Å deep: 538.04", "O bonded to 2 Si, 2.9 Å deep: 537.98"], "structure": {"about": "In Å, with z along the outward normal. The atoms with lines are numbered, and the rest of the species and the slab's nearest atoms follow.", "cell_ang": [[12.857, 0.0, 0.0], [-2.052, 12.692, 0.0], [0.0, 0.0, 23.0]], "atoms": ["Hf1 0.00 0.00 0.00", "N2 1.08 -1.43 0.95", "C3 -0.15 2.66 1.60", "O4 2.18 -0.03 -1.29", "O5 -0.88 -0.41 -1.73", "N 0.39 2.05 0.38", "C 1.57 2.81 -0.03", "H 0.58 2.62 2.42", "H -0.39 3.72 1.43", "H -1.06 2.15 1.92", "H 1.92 2.52 -1.02", "H 1.33 3.88 -0.09", "H 2.40 2.70 0.68", "C 2.35 -1.31 1.63", "C 0.56 -2.79 1.00", "H 2.71 -0.27 1.59", "H 2.27 -1.59 2.69", "H 3.13 -1.95 1.18", "H 0.39 -3.11 2.04", "H -0.41 -2.84 0.48", "H 1.24 -3.50 0.52", "C -1.80 -0.63 2.48", "N -1.68 -0.16 1.11", "C -2.95 0.31 0.60", "H -2.54 -1.44 2.55", "H -0.84 -1.00 2.84", "H -2.14 0.17 3.15", "H -3.33 1.17 1.17", "H -3.72 -0.47 0.64", "H -2.86 0.62 -0.45", "H 2.49 -0.92 -1.08", "Si -1.19 -1.05 -3.15", "Si 2.57 0.60 -2.77", "H -0.75 2.66 -0.69", "H -3.74 2.75 -1.32", "O 1.27 1.46 -3.15", "O -0.70 0.01 -4.29", "O -0.36 -2.44 -3.31", "O 2.76 -3.55 -1.65", "O 2.80 -0.59 -3.84", "O 3.86 1.56 -2.67", "O -1.47 3.10 -1.27", "O -2.73 -1.47 -3.40", "O 0.13 4.75 -2.66", "O -4.65 2.77 -1.64", "H 3.67 -3.56 -1.34", "O -4.09 0.72 -3.24", "Si 0.07 1.43 -4.24", "O 2.66 4.91 -3.35"]}, "run_times": ["the ground state of a slab in VASP, in PBEsol and then r²SCAN and then HSE06, with its answer to a field (139 atoms): 2,448 s on 16 vCPUs (AMD EPYC).", "a core hole of a slab in VASP, in PBEsol and then r²SCAN and then HSE06, 5 runs (139 atoms): 842 to 1,081 s each on 16 vCPUs (AMD EPYC)."]}